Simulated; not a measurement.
{"series": "Ions by the loss of X from ZrH2X, in the gas", "what_changes": "the ligand X", "about": "These values are gathered from the members' own records, and the series may have further members that aren't given here. A pair of members is compared in the methods that have both. The methods disagree on it if two put it in opposite orders, each by more than any stated margin, and it's otherwise too close to tell if one is within that margin. Signs are counted likewise. A percentage is null where the mean size is within the margin. Agreement between methods doesn't show that they're right.", "quantities": [{"quantity": "the threshold at 0 K of dissociative attachment, with the electron on what is lost, in eV", "methods_and_checks": ["A threshold is the least energy that an electron has to bring for the parts at rest, with no barrier or resonance calculated, and a negative one means that the step gives out energy. Single points in PySCF, in a triple-zeta basis with diffuse functions (quadruple zeta for CCSD(T)), on ωB97X-D3(BJ) structures, with a shared spin–orbit shift and, unless the value is vertical, zero-point energy. A member may never have been made. Each ion has the lowest form that any start reached. Other isomers weren't searched for, and may lie lower. Thresholds of attachment aren't checked against measurements."], "members": [{"member": "e⁻ + ZrCpH2 → ZrH2 + Cp⁻ (X = Cp)", "ωB97M-V": 2.93, "PBE0-D3(BJ)": 2.86, "r²SCAN-D4": 2.77, "B2GP-PLYP-D3(BJ)": 3.02, "CCSD(T)": 3.05}, {"member": "e⁻ + ZrH3 → ZrH2 + H⁻ (X = H)", "ωB97M-V": 2.36, "PBE0-D3(BJ)": 2.36, "r²SCAN-D4": 2.29, "B2GP-PLYP-D3(BJ)": 2.54, "CCSD(T)": 2.43}, {"member": "e⁻ + ZrH2F → ZrH2 + F⁻ (X = F)", "ωB97M-V": 3.6, "PBE0-D3(BJ)": 3.52, "r²SCAN-D4": 3.57, "B2GP-PLYP-D3(BJ)": 3.59, "CCSD(T)": 3.66}, {"member": "e⁻ + ZrH2Cl → ZrH2 + Cl⁻ (X = Cl)", "note": "ZrH2Cl keeps 1 imaginary mode, of up to 67i cm⁻¹, which pushing the atoms that way didn't remove.", "ωB97M-V": 1.77, "PBE0-D3(BJ)": 1.73, "r²SCAN-D4": 1.72, "B2GP-PLYP-D3(BJ)": 1.88, "CCSD(T)": 1.88}], "agreement": {"margin": 0.05, "all methods": {"on_each_member's_sign": {"agree": 4, "disagree": 0}, "on_each_pair's_order": {"agree": 6, "disagree": 0}}, "PBE0-D3(BJ) against ωB97M-V": {"on_each_member's_sign": {"agree": 4, "disagree": 0}, "on_each_pair's_order": {"agree": 6, "disagree": 0}, "mean_difference": -0.0475, "mean_absolute_difference_as_percent_of_the_mean_size": 1.8, "mean_absolute_difference_in_changes_between_members_as_percent_of_their_mean_size": 4.5}, "r²SCAN-D4 against ωB97M-V": {"on_each_member's_sign": {"agree": 4, "disagree": 0}, "on_each_pair's_order": {"agree": 6, "disagree": 0}, "mean_difference": -0.0775, "mean_absolute_difference_as_percent_of_the_mean_size": 2.9, "mean_absolute_difference_in_changes_between_members_as_percent_of_their_mean_size": 6.8}, "B2GP-PLYP-D3(BJ) against ωB97M-V": {"on_each_member's_sign": {"agree": 4, "disagree": 0}, "on_each_pair's_order": {"agree": 6, "disagree": 0}, "mean_difference": 0.0925, "mean_absolute_difference_as_percent_of_the_mean_size": 3.7, "mean_absolute_difference_in_changes_between_members_as_percent_of_their_mean_size": 9.7}, "CCSD(T) against ωB97M-V": {"on_each_member's_sign": {"agree": 4, "disagree": 0}, "on_each_pair's_order": {"agree": 6, "disagree": 0}, "mean_difference": 0.09, "mean_absolute_difference_as_percent_of_the_mean_size": 3.4, "mean_absolute_difference_in_changes_between_members_as_percent_of_their_mean_size": 3.6}}}, {"quantity": "the threshold at 0 K of dissociative ionisation, in eV", "methods_and_checks": ["A threshold is the least energy that an electron has to bring for the parts at rest, with no barrier or resonance calculated, and a negative one means that the step gives out energy. Single points in PySCF, in a triple-zeta basis with diffuse functions (quadruple zeta for CCSD(T)), on ωB97X-D3(BJ) structures, with a shared spin–orbit shift and, unless the value is vertical, zero-point energy. A member may never have been made. Each ion has the lowest form that any start reached. Other isomers weren't searched for, and may lie lower. The check that follows covers only the members that are marked as within it. On 16 measured thresholds of dissociative ionisation (of halomethanes, three hydrides and three carbonyls), ωB97M-V is off by a mean of 0.25 eV (2.1%), which passes the limit of 3% that was set beforehand, as do its trends."], "members": [{"member": "e⁻ + ZrCpH2 → ZrH2⁺ + Cp + 2 e⁻ (X = Cp)", "ωB97M-V": 11.58, "PBE0-D3(BJ)": 11.62, "r²SCAN-D4": 11.61, "B2GP-PLYP-D3(BJ)": 11.82, "CCSD(T)": 11.83}, {"member": "e⁻ + ZrH3 → ZrH2⁺ + H + 2 e⁻ (X = H)", "ωB97M-V": 9.99, "PBE0-D3(BJ)": 9.98, "r²SCAN-D4": 10.12, "B2GP-PLYP-D3(BJ)": 10.01, "CCSD(T)": 10.12}, {"member": "e⁻ + ZrH2F → ZrH2⁺ + F + 2 e⁻ (X = F)", "ωB97M-V": 13.8, "PBE0-D3(BJ)": 13.77, "r²SCAN-D4": 14.01, "B2GP-PLYP-D3(BJ)": 13.9, "CCSD(T)": 13.97}, {"member": "e⁻ + ZrH2Cl → ZrH2⁺ + Cl + 2 e⁻ (X = Cl)", "note": "ZrH2Cl keeps 1 imaginary mode, of up to 67i cm⁻¹, which pushing the atoms that way didn't remove.", "ωB97M-V": 12.22, "PBE0-D3(BJ)": 12.28, "r²SCAN-D4": 12.45, "B2GP-PLYP-D3(BJ)": 12.35, "CCSD(T)": 12.37}], "agreement": {"margin": 0.05, "all methods": {"on_each_member's_sign": {"agree": 4, "disagree": 0}, "on_each_pair's_order": {"agree": 6, "disagree": 0}}, "PBE0-D3(BJ) against ωB97M-V": {"on_each_member's_sign": {"agree": 4, "disagree": 0}, "on_each_pair's_order": {"agree": 6, "disagree": 0}, "mean_difference": 0.015, "mean_absolute_difference_as_percent_of_the_mean_size": 0.3, "mean_absolute_difference_in_changes_between_members_as_percent_of_their_mean_size": 2.7}, "r²SCAN-D4 against ωB97M-V": {"on_each_member's_sign": {"agree": 4, "disagree": 0}, "on_each_pair's_order": {"agree": 6, "disagree": 0}, "mean_difference": 0.15, "mean_absolute_difference_as_percent_of_the_mean_size": 1.3, "mean_absolute_difference_in_changes_between_members_as_percent_of_their_mean_size": 5.6}, "B2GP-PLYP-D3(BJ) against ωB97M-V": {"on_each_member's_sign": {"agree": 4, "disagree": 0}, "on_each_pair's_order": {"agree": 6, "disagree": 0}, "mean_difference": 0.122, "mean_absolute_difference_as_percent_of_the_mean_size": 1.0, "mean_absolute_difference_in_changes_between_members_as_percent_of_their_mean_size": 5.7}, "CCSD(T) against ωB97M-V": {"on_each_member's_sign": {"agree": 4, "disagree": 0}, "on_each_pair's_order": {"agree": 6, "disagree": 0}, "mean_difference": 0.175, "mean_absolute_difference_as_percent_of_the_mean_size": 1.5, "mean_absolute_difference_in_changes_between_members_as_percent_of_their_mean_size": 3.1}}}, {"quantity": "the threshold at 0 K of dissociative attachment, with the electron on what remains, in eV", "methods_and_checks": ["A threshold is the least energy that an electron has to bring for the parts at rest, with no barrier or resonance calculated, and a negative one means that the step gives out energy. Single points in PySCF, in a triple-zeta basis with diffuse functions (quadruple zeta for CCSD(T)), on ωB97X-D3(BJ) structures, with a shared spin–orbit shift and, unless the value is vertical, zero-point energy. A member may never have been made. Each ion has the lowest form that any start reached. Other isomers weren't searched for, and may lie lower. Thresholds of attachment aren't checked against measurements."], "members": [{"member": "e⁻ + ZrCpH2 → ZrH2⁻ + Cp (X = Cp)", "note": "In the reference determinant of B2GP-PLYP-D3(BJ), ZrH2⁻ is a mixture of spins (⟨S²⟩ is 1.32, against 0.75 for a pure doublet), which makes B2GP-PLYP-D3(BJ) less sure.", "ωB97M-V": 4.01, "PBE0-D3(BJ)": 3.98, "r²SCAN-D4": 3.82, "B2GP-PLYP-D3(BJ)": 4.28, "CCSD(T)": 4.0}, {"member": "e⁻ + ZrH3 → ZrH2⁻ + H (X = H)", "note": "In the reference determinant of B2GP-PLYP-D3(BJ), ZrH2⁻ is a mixture of spins (⟨S²⟩ is 1.32, against 0.75 for a pure doublet), which makes B2GP-PLYP-D3(BJ) less sure.", "ωB97M-V": 2.42, "PBE0-D3(BJ)": 2.33, "r²SCAN-D4": 2.34, "B2GP-PLYP-D3(BJ)": 2.47, "CCSD(T)": 2.29}, {"member": "e⁻ + ZrH2F → ZrH2⁻ + F (X = F)", "note": "In the reference determinant of B2GP-PLYP-D3(BJ), ZrH2⁻ is a mixture of spins (⟨S²⟩ is 1.32, against 0.75 for a pure doublet), which makes B2GP-PLYP-D3(BJ) less sure.", "ωB97M-V": 6.23, "PBE0-D3(BJ)": 6.13, "r²SCAN-D4": 6.23, "B2GP-PLYP-D3(BJ)": 6.36, "CCSD(T)": 6.15}, {"member": "e⁻ + ZrH2Cl → ZrH2⁻ + Cl (X = Cl)", "note": "ZrH2Cl keeps 1 imaginary mode, of up to 67i cm⁻¹, which pushing the atoms that way didn't remove. In the reference determinant of B2GP-PLYP-D3(BJ), ZrH2⁻ is a mixture of spins (⟨S²⟩ is 1.32, against 0.75 for a pure doublet), which makes B2GP-PLYP-D3(BJ) less sure.", "ωB97M-V": 4.65, "PBE0-D3(BJ)": 4.64, "r²SCAN-D4": 4.66, "B2GP-PLYP-D3(BJ)": 4.81, "CCSD(T)": 4.54}], "agreement": {"margin": 0.05, "all methods": {"on_each_member's_sign": {"agree": 4, "disagree": 0}, "on_each_pair's_order": {"agree": 6, "disagree": 0}}, "PBE0-D3(BJ) against ωB97M-V": {"on_each_member's_sign": {"agree": 4, "disagree": 0}, "on_each_pair's_order": {"agree": 6, "disagree": 0}, "mean_difference": -0.0575, "mean_absolute_difference_as_percent_of_the_mean_size": 1.3, "mean_absolute_difference_in_changes_between_members_as_percent_of_their_mean_size": 2.7}, "r²SCAN-D4 against ωB97M-V": {"on_each_member's_sign": {"agree": 4, "disagree": 0}, "on_each_pair's_order": {"agree": 6, "disagree": 0}, "mean_difference": -0.065, "mean_absolute_difference_as_percent_of_the_mean_size": 1.6, "mean_absolute_difference_in_changes_between_members_as_percent_of_their_mean_size": 5.6}, "B2GP-PLYP-D3(BJ) against ωB97M-V": {"on_each_member's_sign": {"agree": 4, "disagree": 0}, "on_each_pair's_order": {"agree": 6, "disagree": 0}, "mean_difference": 0.152, "mean_absolute_difference_as_percent_of_the_mean_size": 3.5, "mean_absolute_difference_in_changes_between_members_as_percent_of_their_mean_size": 5.7}, "CCSD(T) against ωB97M-V": {"on_each_member's_sign": {"agree": 4, "disagree": 0}, "on_each_pair's_order": {"agree": 6, "disagree": 0}, "mean_difference": -0.0825, "mean_absolute_difference_as_percent_of_the_mean_size": 1.9, "mean_absolute_difference_in_changes_between_members_as_percent_of_their_mean_size": 3.2}}}]}